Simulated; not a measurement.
{"formula": "NaBrO2·3H2O", "space_group": "P-1", "property": "infrared spectrum", "method": {"name": "r²SCAN+rVV10, from the harmonic vibrations at Γ and the Born charges, with the response to a field in r²SCAN", "program": "dft", "known_error": "In our tests of r²SCAN on 200 measured infrared and Raman lines of 41 crystals, half of the frequencies were within 1.6% and nine in ten within 7%, soft ones worst, but no intensity was compared with a measurement."}, "notes": ["By symmetry, the optical modes are 39Ag, seen in Raman spectra alone; and 36Au, seen in infrared spectra alone.", "Only a few kinds of bond are examined in naming a mode's motion, so it may also stretch others.", "The lines are at their harmonic, transverse frequencies. Stability away from Γ wasn't calculated. Intensities are areas, averaged over directions and for a mole of the formula as it's written. A relative one has the largest as 100, and is null where symmetry forbids the line. Only the main shares of the kinetic energy are given.", "Harmonic stretches of bonds to H lie several per cent above the real ones.", "The remaining notes are on the crystal's structure and ground state.", "The gap in r²SCAN+rVV10 is typically 20 to 30% too narrow, by our tests."], "caution": "Some of these results are doubtful; see the notes after them.", "values": {"infrared_active_lines": 36, "strongest_line_cm-1": 3421, "its_intensity_km_per_mol": 2091, "total_intensity_km_per_mol": 10023, "highest_polar_longitudinal_frequency_cm-1": 3579, "lines": [{"frequency_cm-1": 42, "symmetry": "Au", "relative_intensity": 0, "raman_active": false, "kinetic_energy": "Br 53%, O 32%"}, {"frequency_cm-1": 55, "symmetry": "Ag", "relative_intensity": null, "raman_active": true, "kinetic_energy": "Br 78%, O 21%", "motion": "shifts BrO₂ groups"}, {"frequency_cm-1": 70, "symmetry": "Ag", "relative_intensity": null, "raman_active": true, "kinetic_energy": "Br 73%, O 24%", "motion": "shifts BrO₂ groups"}, {"frequency_cm-1": 73, "symmetry": "Au", "relative_intensity": 0, "raman_active": false, "kinetic_energy": "O 50%, Br 32%"}, {"frequency_cm-1": 78, "symmetry": "Ag", "relative_intensity": null, "raman_active": true, "kinetic_energy": "Br 63%, O 29%", "motion": "shifts BrO₂ groups"}, {"frequency_cm-1": 96, "symmetry": "Ag", "relative_intensity": null, "raman_active": true, "kinetic_energy": "O 62%, Na 21%"}, {"frequency_cm-1": 98, "symmetry": "Au", "relative_intensity": 0, "raman_active": false, "kinetic_energy": "O 55%, Na 22%, Br 20%"}, {"frequency_cm-1": 108, "symmetry": "Ag", "relative_intensity": null, "raman_active": true, "kinetic_energy": "O 81%", "motion": "turns BrO₂ groups"}, {"frequency_cm-1": 115, "symmetry": "Au", "relative_intensity": 0, "raman_active": false, "kinetic_energy": "O 72%"}, {"frequency_cm-1": 134, "symmetry": "Ag", "relative_intensity": null, "raman_active": true, "kinetic_energy": "O 68%, Na 24%", "motion": "shifts H₂O groups"}, {"frequency_cm-1": 144, "symmetry": "Ag", "relative_intensity": null, "raman_active": true, "kinetic_energy": "O 78%", "motion": "shifts H₂O groups"}, {"frequency_cm-1": 148, "symmetry": "Ag", "relative_intensity": null, "raman_active": true, "kinetic_energy": "O 69%, Na 24%"}, {"frequency_cm-1": 155, "symmetry": "Au", "relative_intensity": 0, "raman_active": false, "kinetic_energy": "O 87%", "motion": "shifts H₂O groups"}, {"frequency_cm-1": 165, "symmetry": "Au", "relative_intensity": 0, "raman_active": false, "kinetic_energy": "O 79%"}, {"frequency_cm-1": 169, "symmetry": "Ag", "relative_intensity": null, "raman_active": true, "kinetic_energy": "O 77%, Na 19%", "motion": "shifts H₂O groups"}, {"frequency_cm-1": 187, "symmetry": "Ag", "relative_intensity": null, "raman_active": true, "kinetic_energy": "O 73%, Na 20%", "motion": "shifts H₂O groups"}, {"frequency_cm-1": 191, "symmetry": "Au", "relative_intensity": 1, "raman_active": false, "kinetic_energy": "O 79%, Na 15%", "motion": "shifts H₂O groups"}, {"frequency_cm-1": 196, "symmetry": "Au", "relative_intensity": 0, "raman_active": false, "kinetic_energy": "O 78%", "motion": "shifts H₂O groups"}, {"frequency_cm-1": 202, "symmetry": "Ag", "relative_intensity": null, "raman_active": true, "kinetic_energy": "O 75%, Na 16%", "motion": "shifts H₂O groups"}, {"frequency_cm-1": 206, "symmetry": "Ag", "relative_intensity": null, "raman_active": true, "kinetic_energy": "O 77%", "motion": "shifts H₂O groups"}, {"frequency_cm-1": 219, "symmetry": "Au", "relative_intensity": 0, "raman_active": false, "kinetic_energy": "O 85%", "motion": "shifts H₂O groups"}, {"frequency_cm-1": 233, "symmetry": "Au", "relative_intensity": 6, "raman_active": false, "kinetic_energy": "O 63%, Na 33%"}, {"frequency_cm-1": 233, "symmetry": "Ag", "relative_intensity": null, "raman_active": true, "kinetic_energy": "O 78%, Na 17%"}, {"frequency_cm-1": 244, "symmetry": "Ag", "relative_intensity": null, "raman_active": true, "kinetic_energy": "O 79%", "motion": "shifts H₂O groups"}, {"frequency_cm-1": 247, "symmetry": "Ag", "relative_intensity": null, "raman_active": true, "kinetic_energy": "O 53%, Na 43%"}, {"frequency_cm-1": 252, "symmetry": "Au", "relative_intensity": 3, "raman_active": false, "kinetic_energy": "O 58%, Na 36%"}, {"frequency_cm-1": 257, "symmetry": "Au", "relative_intensity": 4, "raman_active": false, "kinetic_energy": "O 60%, Na 33%"}, {"frequency_cm-1": 263, "symmetry": "Ag", "relative_intensity": null, "raman_active": true, "kinetic_energy": "O 64%, Na 31%"}, {"frequency_cm-1": 284, "symmetry": "Au", "relative_intensity": 0, "raman_active": false, "kinetic_energy": "O 87%", "motion": "shifts H₂O groups"}, {"frequency_cm-1": 290, "symmetry": "Au", "relative_intensity": 1, "raman_active": false, "kinetic_energy": "O 76%, Na 18%"}, {"frequency_cm-1": 304, "symmetry": "Ag", "relative_intensity": null, "raman_active": true, "kinetic_energy": "O 78%"}, {"frequency_cm-1": 326, "symmetry": "Au", "relative_intensity": 3, "raman_active": false, "kinetic_energy": "O 79%"}, {"frequency_cm-1": 332, "symmetry": "Ag", "relative_intensity": null, "raman_active": true, "kinetic_energy": "O 77%, Na 15%", "motion": "shifts H₂O groups"}, {"frequency_cm-1": 339, "symmetry": "Au", "relative_intensity": 1, "raman_active": false, "kinetic_energy": "O 81%", "motion": "bends BrO₂ groups"}, {"frequency_cm-1": 351, "symmetry": "Ag", "relative_intensity": null, "raman_active": true, "kinetic_energy": "O 88%"}, {"frequency_cm-1": 591, "symmetry": "Ag", "relative_intensity": null, "raman_active": true, "kinetic_energy": "H 96%", "motion": "turns H₂O groups"}, {"frequency_cm-1": 596, "symmetry": "Ag", "relative_intensity": null, "raman_active": true, "kinetic_energy": "H 92%", "motion": "turns H₂O groups"}, {"frequency_cm-1": 607, "symmetry": "Au", "relative_intensity": 3, "raman_active": false, "kinetic_energy": "H 94%", "motion": "turns H₂O groups"}, {"frequency_cm-1": 660, "symmetry": "Ag", "relative_intensity": null, "raman_active": true, "kinetic_energy": "H 70%, O 25%", "motion": "turns H₂O groups"}, {"frequency_cm-1": 660, "symmetry": "Au", "relative_intensity": 13, "raman_active": false, "kinetic_energy": "H 68%, O 26%", "motion": "turns H₂O groups"}, {"frequency_cm-1": 675, "symmetry": "Ag", "relative_intensity": null, "raman_active": true, "kinetic_energy": "H 63%, O 31%", "motion": "turns H₂O groups"}, {"frequency_cm-1": 676, "symmetry": "Au", "relative_intensity": 11, "raman_active": false, "kinetic_energy": "H 50%, O 41%"}, {"frequency_cm-1": 682, "symmetry": "Au", "relative_intensity": 8, "raman_active": false, "kinetic_energy": "H 93%", "motion": "turns H₂O groups"}, {"frequency_cm-1": 693, "symmetry": "Ag", "relative_intensity": null, "raman_active": true, "kinetic_energy": "H 62%, O 31%", "motion": "turns H₂O groups"}, {"frequency_cm-1": 700, "symmetry": "Au", "relative_intensity": 3, "raman_active": false, "kinetic_energy": "H 71%, O 23%", "motion": "turns H₂O groups"}, {"frequency_cm-1": 705, "symmetry": "Ag", "relative_intensity": null, "raman_active": true, "kinetic_energy": "H 92%", "motion": "turns H₂O groups"}, {"frequency_cm-1": 728, "symmetry": "Ag", "relative_intensity": null, "raman_active": true, "kinetic_energy": "H 90%", "motion": "turns H₂O groups"}, {"frequency_cm-1": 737, "symmetry": "Au", "relative_intensity": 6, "raman_active": false, "kinetic_energy": "O 55%, H 37%", "motion": "stretches Br–O"}, {"frequency_cm-1": 743, "symmetry": "Au", "relative_intensity": 1, "raman_active": false, "kinetic_energy": "H 74%, O 23%", "motion": "turns H₂O groups"}, {"frequency_cm-1": 745, "symmetry": "Ag", "relative_intensity": null, "raman_active": true, "kinetic_energy": "H 52%, O 40%"}, {"frequency_cm-1": 759, "symmetry": "Ag", "relative_intensity": null, "raman_active": true, "kinetic_energy": "H 62%, O 33%", "motion": "turns H₂O groups"}, {"frequency_cm-1": 771, "symmetry": "Au", "relative_intensity": 5, "raman_active": false, "kinetic_energy": "H 97%", "motion": "turns H₂O groups"}, {"frequency_cm-1": 801, "symmetry": "Au", "relative_intensity": 12, "raman_active": false, "kinetic_energy": "H 94%", "motion": "turns H₂O groups"}, {"frequency_cm-1": 827, "symmetry": "Au", "relative_intensity": 8, "raman_active": false, "kinetic_energy": "H 97%", "motion": "turns H₂O groups"}, {"frequency_cm-1": 841, "symmetry": "Au", "relative_intensity": 12, "raman_active": false, "kinetic_energy": "H 95%", "motion": "turns H₂O groups"}, {"frequency_cm-1": 853, "symmetry": "Ag", "relative_intensity": null, "raman_active": true, "kinetic_energy": "H 92%", "motion": "turns H₂O groups"}, {"frequency_cm-1": 857, "symmetry": "Ag", "relative_intensity": null, "raman_active": true, "kinetic_energy": "H 97%", "motion": "turns H₂O groups"}, {"frequency_cm-1": 1606, "symmetry": "Au", "relative_intensity": 4, "raman_active": false, "kinetic_energy": "H 94%", "motion": "bends H₂O groups"}, {"frequency_cm-1": 1644, "symmetry": "Au", "relative_intensity": 7, "raman_active": false, "kinetic_energy": "H 94%", "motion": "bends H₂O groups"}, {"frequency_cm-1": 1693, "symmetry": "Au", "relative_intensity": 4, "raman_active": false, "kinetic_energy": "H 94%", "motion": "bends H₂O groups"}, {"frequency_cm-1": 1695, "symmetry": "Ag", "relative_intensity": null, "raman_active": true, "kinetic_energy": "H 94%", "motion": "bends H₂O groups"}, {"frequency_cm-1": 1696, "symmetry": "Ag", "relative_intensity": null, "raman_active": true, "kinetic_energy": "H 94%", "motion": "bends H₂O groups"}, {"frequency_cm-1": 1713, "symmetry": "Ag", "relative_intensity": null, "raman_active": true, "kinetic_energy": "H 94%", "motion": "bends H₂O groups"}, {"frequency_cm-1": 3282, "symmetry": "Ag", "relative_intensity": null, "raman_active": true, "kinetic_energy": "H 94%", "motion": "stretches O–H"}, {"frequency_cm-1": 3292, "symmetry": "Au", "relative_intensity": 88, "raman_active": false, "kinetic_energy": "H 94%", "motion": "stretches O–H"}, {"frequency_cm-1": 3340, "symmetry": "Au", "relative_intensity": 51, "raman_active": false, "kinetic_energy": "H 96%", "motion": "stretches O–H symmetrically"}, {"frequency_cm-1": 3365, "symmetry": "Ag", "relative_intensity": null, "raman_active": true, "kinetic_energy": "H 94%", "motion": "stretches O–H"}, {"frequency_cm-1": 3376, "symmetry": "Ag", "relative_intensity": null, "raman_active": true, "kinetic_energy": "H 93%", "motion": "stretches O–H"}, {"frequency_cm-1": 3421, "symmetry": "Au", "relative_intensity": 100, "raman_active": false, "kinetic_energy": "H 93%", "motion": "stretches O–H"}, {"frequency_cm-1": 3456, "symmetry": "Ag", "relative_intensity": null, "raman_active": true, "kinetic_energy": "H 96%", "motion": "stretches O–H symmetrically"}, {"frequency_cm-1": 3460, "symmetry": "Au", "relative_intensity": 8, "raman_active": false, "kinetic_energy": "H 95%", "motion": "stretches O–H"}, {"frequency_cm-1": 3492, "symmetry": "Au", "relative_intensity": 51, "raman_active": false, "kinetic_energy": "H 93%", "motion": "stretches O–H antisymmetrically"}, {"frequency_cm-1": 3494, "symmetry": "Ag", "relative_intensity": null, "raman_active": true, "kinetic_energy": "H 93%", "motion": "stretches O–H antisymmetrically"}, {"frequency_cm-1": 3536, "symmetry": "Ag", "relative_intensity": null, "raman_active": true, "kinetic_energy": "H 94%", "motion": "stretches O–H"}, {"frequency_cm-1": 3547, "symmetry": "Au", "relative_intensity": 61, "raman_active": false, "kinetic_energy": "H 94%", "motion": "stretches O–H"}]}, "structure": {"cell": {"a": 5.262, "b": 6.392, "c": 8.77, "alpha": 72.18, "beta": 86.57, "gamma": 69.93}, "sites": [["Na", "2i", 0.2313, 0.0455, 0.0993], ["H", "2i", 0.0929, 0.9233, 0.6491], ["H", "2i", 0.1197, 0.8264, 0.4326], ["H", "2i", 0.2009, 0.1712, 0.7613], ["H", "2i", 0.2412, 0.5947, 0.0635], ["H", "2i", 0.3036, 0.3721, 0.7611], ["H", "2i", 0.3646, 0.7283, 0.9167], ["Br", "2i", 0.3728, 0.3376, 0.3804], ["O", "2i", 0.0097, 0.9259, 0.3336], ["O", "2i", 0.2181, 0.7523, 0.99], ["O", "2i", 0.3005, 0.6521, 0.6168], ["O", "2i", 0.3184, 0.2116, 0.8216], ["O", "2i", 0.3235, 0.3185, 0.1934]], "relaxed_in": "r²SCAN+rVV10", "starting_structure": "a calculated one from the Materials Project"}, "ground_state": {"method": "r²SCAN+rVV10", "program": "dft", "energy_above_hull_meV_per_atom": 70, "magnetic_order": "none"}, "notes_on_the_results": {"notes": ["The second strongest line, at 3292 cm⁻¹, is 88% as strong as the strongest, so a small error could make them change places.", "The Born charges, as means over directions and each element's atoms, are 1.10 for Na, 0.57 for H, 1.17 for Br and −1.14 for O. A line's dipole needn't follow from the mean Born charges, since their principal values run from 0.22 to 1.32 for H, from 0.48 to 2.14 for Br and from −1.77 to −0.79 for O."]}, "run_times": {"this_property": ["r²SCAN+rVV10 finite-difference Γ-point phonons with their ground state (26 atoms, 60 k-points): 4.6 min on 16 vCPUs (AMD EPYC).", "r²SCAN DFPT permittivity and Born charges with their ground state (26 atoms, 60 k-points, further k-points of its own for the field's response): 17 s on 16 vCPUs (AMD EPYC).", "Together these used 78 vCPU-minutes."]}}